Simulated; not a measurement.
{"formula": "NbMoMn4", "space_group": "F-43m", "property": "magnetic ground state among collinear orders", "method": {"name": "r²SCAN", "program": "dft", "known_error": "On metals of V to Ni other than oxides and halides in our tests, it told rightly whether a magnet has a net moment or is an antiferromagnet in 82 of 96, made strong magnets' net moments 14% too large on average, and gave moments to 13 of 22 that have no magnetic order. Its competing phases and elements may have used any of our builds. Put on one zero, their energies agreed within 0.13 meV per atom in nine of ten, but about one magnetic run in fifty ended in another state."}, "notes": ["The moments are spins alone, and a site's is that within a sphere whose radius is about 0.4 of its atom's shortest bond.", "Plain r²SCAN's moments in the antiferromagnetic metals that we tested were about right where the measured ones are large, but 1 to 2 μB too high where those are about 2 μB or less. Plain r²SCAN also gives moments, small or large, to many metals that have no magnetic order."], "caution": "Some of these results are doubtful; see the notes after them.", "values": {"magnetic_order": "antiferromagnetic", "kind_of_order_is_decided_in_this_method": true, "net_moment_μB_per_formula_unit": 0.0, "site_moments_μB": {"Mn": [2.99, -2.99]}, "list_of_orders": [{"order": "the ground state's order (spins opposed in 2/3 of the Mn–Mn pairs at 2.47 Å and 1/3 at 4.28 Å)", "energy_meV_per_magnetic_atom": -179}, {"order": "spins opposed in 2/3 of the Mn–Mn pairs at 2.47 Å and 2/3 at 4.28 Å", "energy_meV_per_magnetic_atom": -160}, {"order": "spins opposed in 1/3 of the Mn–Mn pairs at 2.47 Å and 2/3 at 4.28 Å", "energy_meV_per_magnetic_atom": -119}, {"order": "spins opposed in 1/4 of the Mn–Mn pairs at 2.47 Å and half at 4.28 Å", "energy_meV_per_magnetic_atom": -96}, {"order": "parallel spins on Mn with Nb and Mo opposed (2.3 μB on Mn)", "energy_meV_per_magnetic_atom": 0}]}, "structure": {"cell": {"a": 6.993}, "sites": [["Nb", "4a", 0, 0, 0], ["Mo", "4c", 0.25, 0.25, 0.25], ["Mn", "16e", 0.6249, 0.6249, 0.6249]], "relaxed_in": "r²SCAN", "starting_structure": "a calculated one from the Alexandria database"}, "ground_state": {"method": "r²SCAN", "program": "dft", "energy_above_hull_meV_per_atom": 101}, "notes_on_the_results": {"notes": ["By their coarse meshes of k-points, the list's energies can be several meV off.", "Spins are opposed in 2/3 of the Mn–Mn pairs at 2.47 Å.", "This is the lowest state found from 22 collinear starts. The list's distances and energies, per Mn, are from rougher runs with fewer k-points, on one structure close to the final one. With the two compared states relaxed and with the full k-points, this state lies 146 meV per Mn below parallel spins. The list leaves out further states, from −105 up.", "In its magnetic order, a distortion strains the crystal by up to 0.4% and shifts atoms by up to 0.06 Å, which is averaged out in the structure that is given."]}}